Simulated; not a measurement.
{"formula": "HfTiFe2", "space_group": "P4/mmm", "property": "plasma frequency and Fermi velocity", "method": {"name": "r²SCAN", "program": "The DFT code and BoltzTraP2 26.3.1", "known_error": "In our tests on 28 metals, its plasma frequencies missed the measured ones by 13% in the median and were mostly too high, most of all in the magnets Fe and FeSn, at 1.7 and 2.6 times the measured."}, "notes": ["BoltzTraP2 interpolated the bands from 15356 irreducible k-points. The sums over the Fermi surface are at 300 K, without spin–orbit coupling. The plasma frequency is Drude's, unscreened. All electrons are taken to have one mean free path λ, which isn't calculated. Correlations that make electrons heavier are left out.", "The remaining notes are on the crystal's structure and ground state.", "r²SCAN puts the magnetic metals Cr, Fe and Co too low in energy beside many of their compounds, so one that has been made can seem unstable, most of all where that element is among its competing phases."], "structure": {"cell": {"a": 3.034, "c": 6.071}, "sites": [["Hf", "1a", 0, 0, 0], ["Ti", "1b", 0, 0, 0.5], ["Fe", "2h", 0.5, 0.5, 0.2634]], "relaxed_in": "r²SCAN", "starting_structure": "a calculated one from the Alexandria database"}, "values": {"plasma_frequency_eV": 3.2, "rms_fermi_velocity_1e5_m_per_s": 5.56, "resistivity_times_mean_free_path_1e-16_ohm_m2": 28.0, "lowest_plasma_frequency_eV": 3.17, "highest_plasma_frequency_eV": 3.21, "resistivity_times_mean_free_path_along_best_axis_1e-16_ohm_m2": 27.8, "resistivity_times_mean_free_path_along_worst_axis_1e-16_ohm_m2": 28.1}, "ground_state": {"method": "r²SCAN", "program": "dft", "energy_above_hull_meV_per_atom": 69, "magnetic_order": "none"}, "notes_on_the_results": {"notes": ["The plasma frequency is 3.21 eV in the ab plane and 3.17 along c, with a root mean square of 3.20. On their own k-mesh, these sums have 0.18 states per eV and atom at the Fermi level.", "The resistivity times λ is 28.1 × 10⁻¹⁶ Ω m² in the ab plane and 27.8 along c, with a harmonic mean of 28.0."]}, "run_times": {"this_property": ["r²SCAN single point with band energies, 8 runs (4 atoms, 810 k-points): from 10 s (bands at 320 k-points) to 16 s (bands at 792 k-points) on 4 vCPUs, summing to 93 s.", "r²SCAN single point with band energies, 11 runs (4 atoms, 810 k-points): from 8 s (bands at 2,193 k-points) to 13 s (bands at 2,194 k-points) on 16 vCPUs (AMD EPYC), summing to 2.0 min.", "BoltzTraP2, band interpolation and Boltzmann transport, 4 runs (4 atoms, 5 bands): from 6 s (126 irreducible k-points) to 28 s (2,048 irreducible k-points) on 4 vCPUs (Intel Xeon), summing to 51 s.", "BoltzTraP2, band interpolation and Boltzmann transport, 2 runs (4 atoms, 5 bands): 2.5 min (5,566 irreducible k-points) and 22 min (15,356 irreducible k-points) on 32 vCPUs.", "Together these used 14 vCPU-hours."]}}